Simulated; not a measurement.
{"formula": "CuFeO(PO4)", "space_group": "Pnma", "property": "band gap and magnetic moments under pressure", "method": {"name": "r²SCAN+U (U = 2.5 eV on Fe), from cells of slightly less and more volume with the shape and atoms relaxed, at 0 K", "program": "dft", "known_error": "In our tests of r²SCAN on nine mostly stiff crystals without moments, the gap's dE/d ln V was on average 1.0 eV from the measured one and its dE/dP 7 meV per GPa, though a soft crystal's error per GPa can be many times that, and those tests say nothing of a magnet's slopes."}, "notes": ["The remaining notes are on the crystal's structure and ground state.", "r²SCAN+U can choose the wrong magnetic order, or give one to a crystal that really has none."], "caution": "Some of these results are doubtful; see the notes after them.", "values": {"gap_slope_with_pressure_meV_per_GPa": 0.2, "gap_slope_with_log_volume_eV": -0.03, "least_direct_gap_slope_with_log_volume_eV": 0.03, "log_moment_slope_with_log_volume": 0.01, "hydrostatic_bulk_modulus_GPa": 146}, "structure": {"cell": {"a": 7.582, "b": 6.408, "c": 7.146}, "sites": [["Cu", "4a", 0, 0, 0], ["Fe", "4c", 0.1754, 0.25, 0.2871], ["P", "4c", 0.3919, 0.25, 0.869], ["O", "4c", 0.0684, 0.25, 0.5312], ["O", "4c", 0.236, 0.25, 0.0039], ["O", "4c", 0.415, 0.25, 0.3695], ["O", "8d", 0.1236, 0.5564, 0.2399]], "relaxed_in": "r²SCAN+U (U = 2.5 eV on Fe)", "starting_structure": "a measured one from the Crystallography Open Database"}, "ground_state": {"method": "r²SCAN+U", "program": "dft", "energy_above_hull_meV_per_atom": 0, "band_gap_eV": 1.37, "magnetic_order": "antiferromagnetic"}, "notes_on_the_results": {"notes": ["With 2% less and more volume (steps of 0.02 in ln V), and the shape and atoms relaxed, in the same magnetic order, the pressure changes by +3.10 and −2.75 GPa, which is a bulk modulus of 146 GPa. Each 1% of volume changes a by 0.64%, b by 0.17% and c by 0.19%.", "The r²SCAN+U gap changes by −1 meV when squeezed and by −2 meV when stretched, so dE/d ln V is −0.03 eV and dE/dP is 0.2 meV per GPa. The two sides differ, so that slope is rough.", "The least direct gap changes by −2 meV when squeezed and by −1 meV when stretched, so its dE/d ln V is 0.03 eV and its dE/dP is −0.2 meV per GPa. The two sides differ, so that slope is rough.", "The integral of the spin density's size, which is 0.70 μB per atom, changes by −0.04% when squeezed and by +0.02% when stretched, so d ln m/d ln V is 0.01.", "A slope of under 1 eV in the volume is within the method's error, so even its sign is unsure.", "The remaining notes are on the crystal's structure and ground state.", "In its magnetic order, a distortion shifts atoms by up to 0.02 Å, which is averaged out in the structure that is given.", "The crystal has moments on Cu, which has no U, and in our tests on such compounds the gap in r²SCAN+U was typically a third of HSE06's."]}, "run_times": {"this_property": ["r²SCAN+U relaxation in a fixed cell, 9 runs (64 atoms, 60 k-points, spin-polarised): from 3.5 min (2 steps) to 8.0 min (6 steps) on 16 vCPUs (AMD EPYC), summing to 51 min.", "r²SCAN+U single point with band energies, 3 runs (64 atoms, 60 k-points, bands at 25 k-points, spin-polarised): 2.0 to 3.3 min each on 16 vCPUs (AMD EPYC), summing to 8.6 min.", "Together these used 16 vCPU-hours."]}}